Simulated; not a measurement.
{"material": "amorphous SiO₂/largely crystalline HfO₂ with an oxide layer of 50% Ce and 50% W", "family": "dipole layers between amorphous silica and largely crystalline hafnia", "design": {"dopant": "Ce", "codopant": "W", "share": 50}, "added_cations_1e14_per_cm2": {"Ce": 3.63, "W": 3.63}, "method": "Learned potentials made this structure. NEP89 quenched the two films, and PET-MAD relaxed them, and then, with every mass set to 25 u, melted the middle of the stack at 5000 K, held it at 3200 K for 4.5 ps, cooled it to 1400 K in 9 ps and then to 100 K, and relaxed it. r²SCAN at 500 eV (PAW, Γ point, dipole correction) then relaxed it for up to 12 steps, towards 0.12 eV/Å. Atoms tagged 0 stayed where the potentials put them, and those tagged 2 moved as one body. The undoped stacks' and crystalline oxides' values were calculated beforehand in the DFT code, with the same PAW files. A threshold shift is the vacuum step of a blank, which is the same stack with a layer of HfO₂, less this stack's.", "check_against_measurements": "This method missed its check: for six elements, differences between mean shifts were 0.32 V off, where 0.25 was allowed and predicting no change gives 0.44. That supports a large change's direction, and not its size. The other quantities are unchecked. No measured shift was compared for Ce. No measured shift was compared for W.", "limits": "There is no silicon channel, gate metal or fixed charge, and the layer was put at the interface by hand. The potentials have no explicit long-range electrostatics. PET-MAD's energies favour large dipoles more than r²SCAN's do, so it probably exaggerates differences between layers. The slab's free faces can set its gap. The melt's height is fixed by an assumed volume for each oxide, which the added thickness mostly repeats.", "note": "This is one small glass. Its step scatters from glass to glass by 0.6 to 1.2 V, depending on the layer, so only the mean of many is a prediction. A state's shares are as the DFT code divides it among the atoms, and another division would give other shares.", "zero_of_the_shifts": "The blank only adds HfO₂ to HfO₂, which should shift nothing, yet its vacuum step lies 0.26 ± 0.05 V from that of the stack with no layer, for an unknown cause. So the zero of these shifts is unsure by about that much, and those from the blank were mostly more negative than the measured ones.", "threshold_shift_of_all_cells_V": {"mean": -0.465, "standard_error": 0.059, "cells": 124, "mean_from_the_stack_with_no_layer": -0.196}, "r2SCAN": {"vacuum_step_hafnia_less_silica_eV": -0.89, "slab_gap_eV": 0.871, "highest_filled_state_shares": {"Si": 0.0, "O": 0.95, "Hf": 0.05, "Ce": 0.0, "W": 0.0}, "lowest_empty_state_shares": {"Si": 0.0, "O": 0.03, "Hf": 0.0, "Ce": 0.97, "W": 0.0}, "threshold_shift_V": -1.415, "largest_force_left_eV_per_angstrom": 0.099, "dopants": {"Ce": {"effective_coordination_number": 5.55, "oxygen_bond_angstrom": 2.263, "share_of_its_oxygens_on_Si": 0.42, "share_of_its_oxygens_on_Hf": 0.54}, "W": {"effective_coordination_number": 4.52, "oxygen_bond_angstrom": 1.836, "share_of_its_oxygens_on_Si": 0.16, "share_of_its_oxygens_on_Hf": 0.47}}, "Si_O_Si_bridges": 40, "oxygens_on_one_Si": 16, "O_O_bonds": 0}, "structure_from_the_learned_potentials": {"cell_angstrom": [10.5, 10.5, 30.0], "elements": "Si O Si Si Si O O Si O O Si O O O O O Si O Si O O O O Si O Si Si O O O O Si O O O Si Si Si O O O Si Si Si Si O Si O O O O O O Si O O Si O O O O O O O O O Si O O Si O O Hf Hf O O O O Hf O Hf O O O O O O O Hf O O O O Hf Hf O O O Hf Hf O O Hf Hf O O O Hf O O O O O O O Hf Hf O Hf O O O O O O O O Hf O Hf O Hf Hf O O Hf O Hf O Hf O Hf Hf O O O Ce O O W O O O O O O O O W W Ce O O O O W O O Ce O Ce O", "tags": "0001010000011000011101010110001101000011101101101010110000110100111010112122212111221112112122221221222122112211222122111122111212112112212211111111111111111111111111111111", "positions_angstrom": [[4.517, 4.554, 6.157], [3.075, 4.313, 6.851], [4.161, 9.939, 6.174], [9.754, 3.372, 14.635], [8.043, 7.101, 6.24], [4.348, 0.626, 10.156], [4.951, 3.144, 5.501], [3.866, 0.668, 8.655], [1.1, 3.578, 8.517], [8.564, 9.489, 8.606], [5.426, 1.963, 6.518], [6.88, 8.7, 10.434], [8.825, 7.421, 15.796], [9.339, 2.092, 8.246], [1.422, 2.11, 6.41], [8.844, 5.83, 5.644], [1.598, 0.598, 6.991], [1.537, 6.14, 10.648], [4.516, 0.799, 11.74], [8.844, 4.547, 15.281], [9.036, 8.365, 6.302], [6.226, 4.691, 11.829], [6.899, 2.22, 7.083], [0.167, 3.041, 11.691], [2.257, 0.732, 8.469], [5.255, 5.742, 11.086], [8.474, 8.901, 10.148], [7.51, 6.721, 7.738], [4.508, 1.939, 7.872], [8.569, 0.456, 6.349], [7.197, 8.241, 13.014], [8.594, 9.117, 13.189], [5.689, 4.797, 7.264], [0.954, 1.188, 16.79], [2.621, 10.382, 5.955], [6.006, 6.187, 8.036], [9.541, 4.578, 6.359], [8.461, 1.982, 6.864], [3.479, 9.222, 17.276], [5.787, 5.996, 9.598], [8.925, 9.668, 11.657], [9.264, 9.726, 7.139], [5.881, 3.462, 12.852], [2.329, 5.166, 11.679], [1.624, 3.633, 6.964], [3.054, 0.998, 12.389], [1.5, 0.552, 12.287], [5.227, 0.574, 5.703], [1.795, 8.48, 14.754], [0.638, 4.596, 6.1], [1.64, 3.709, 11.738], [5.017, 7.252, 7.316], [1.502, 9.554, 11.719], [6.069, 8.544, 11.845], [9.304, 4.631, 7.993], [4.519, 5.859, 5.166], [5.155, 7.275, 5.689], [0.322, 10.137, 7.183], [5.045, 4.063, 14.149], [9.489, 7.656, 10.258], [6.736, 7.377, 5.305], [5.927, 2.152, 16.518], [4.384, 8.617, 5.268], [4.37, 9.854, 7.814], [9.825, 3.379, 13.012], [9.783, 3.584, 10.449], [6.449, 2.447, 18.025], [8.979, 3.137, 5.842], [3.826, 5.007, 11.114], [10.008, 3.449, 8.878], [5.284, 2.17, 12.064], [3.711, 5.226, 20.662], [3.729, 2.858, 23.313], [6.827, 3.637, 15.442], [8.972, 1.447, 22.828], [3.731, 1.486, 24.788], [1.982, 3.976, 23.011], [9.142, 10.158, 19.138], [0.23, 2.861, 23.309], [6.98, 2.744, 21.195], [5.303, 4.118, 20.61], [5.275, 9.096, 15.1], [5.477, 1.447, 22.827], [3.727, 6.745, 24.759], [1.838, 7.76, 19.139], [0.194, 7.899, 21.153], [9.234, 7.544, 18.916], [1.984, 9.232, 22.999], [5.125, 6.124, 17.676], [0.267, 0.183, 20.944], [7.229, 4.306, 24.832], [7.498, 7.761, 20.886], [3.726, 4.303, 24.834], [0.232, 8.116, 23.28], [5.477, 5.454, 24.397], [8.978, 3.973, 23.017], [3.765, 0.235, 20.838], [3.735, 9.542, 24.818], [8.982, 0.191, 24.405], [2.33, 6.558, 20.692], [5.477, 3.974, 23.022], [0.231, 4.306, 24.826], [7.232, 8.112, 23.284], [5.65, 1.037, 20.665], [0.228, 6.746, 24.751], [5.475, 6.701, 22.805], [3.924, 2.67, 21.243], [0.379, 9.099, 19.48], [5.486, 9.23, 23.002], [1.981, 6.705, 22.801], [0.813, 6.373, 16.016], [5.248, 2.619, 19.13], [7.226, 1.488, 24.789], [0.233, 9.543, 24.818], [0.231, 1.487, 24.779], [8.997, 1.205, 20.678], [3.733, 8.113, 23.281], [7.226, 6.746, 24.76], [7.147, 8.61, 15.815], [3.488, 8.115, 21.225], [3.195, 2.645, 15.54], [0.204, 8.992, 16.961], [8.973, 6.702, 22.802], [7.236, 9.542, 24.823], [6.735, 7.615, 17.634], [6.107, 5.121, 19.063], [8.834, 4.88, 19.665], [1.981, 5.454, 24.39], [3.69, 4.828, 17.017], [7.226, 2.859, 23.315], [0.06, 2.73, 21.217], [7.378, 9.03, 19.261], [8.979, 5.453, 24.392], [0.925, 0.833, 13.806], [0.628, 5.321, 20.525], [5.484, 0.191, 24.406], [1.985, 1.449, 22.826], [9.138, 6.573, 20.696], [8.982, 9.231, 23.0], [1.985, 0.192, 24.404], [9.689, 2.264, 18.991], [2.052, 1.326, 20.682], [3.62, 9.113, 19.457], [4.306, 7.318, 18.896], [1.95, 10.38, 19.178], [7.677, 3.462, 17.503], [2.911, 4.888, 15.196], [3.81, 7.027, 15.713], [6.533, 5.49, 16.199], [0.155, 7.908, 15.565], [0.509, 1.48, 11.403], [7.605, 9.899, 17.141], [1.827, 2.95, 19.358], [3.015, 0.135, 15.142], [7.365, 10.48, 21.005], [0.866, 3.325, 15.024], [2.206, 5.862, 13.144], [0.092, 4.514, 17.817], [3.545, 8.842, 15.6], [0.239, 3.811, 19.445], [9.055, 1.014, 17.171], [7.297, 1.318, 18.819], [5.137, 7.223, 11.784], [9.063, 2.062, 15.337], [7.209, 2.978, 13.604], [1.832, 1.551, 15.319], [5.532, 9.837, 19.302], [9.92, 8.174, 13.605], [8.477, 5.604, 17.518], [5.254, 9.908, 12.208], [0.604, 7.677, 11.665], [8.295, 9.877, 14.567]]}, "structure_after_r2SCAN": {"cell_angstrom": [10.5, 10.5, 30.0], "elements": "Si O Si Si Si O O Si O O Si O O O O O Si O Si O O O O Si O Si Si O O O O Si O O O Si Si Si O O O Si Si Si Si O Si O O O O O O Si O O Si O O O O O O O O O Si O O Si O O Hf Hf O O O O Hf O Hf O O O O O O O Hf O O O O Hf Hf O O O Hf Hf O O Hf Hf O O O Hf O O O O O O O Hf Hf O Hf O O O O O O O O Hf O Hf O Hf Hf O O Hf O Hf O Hf O Hf Hf O O O Ce O O W O O O O O O O O W W Ce O O O O W O O Ce O Ce O", "tags": "0001010000011000011101010110001101000011101101101010110000110100111010112122212111221112112122221221222122112211222122111122111212112112212211111111111111111111111111111111", "positions_angstrom": [[4.517, 4.554, 6.157], [3.075, 4.313, 6.851], [4.161, 9.939, 6.174], [9.787, 3.225, 14.561], [8.043, 7.101, 6.24], [4.371, 0.533, 10.133], [4.951, 3.144, 5.501], [3.866, 0.668, 8.655], [1.1, 3.578, 8.517], [8.564, 9.489, 8.606], [5.426, 1.963, 6.518], [6.906, 8.681, 10.46], [8.9, 7.206, 15.64], [9.339, 2.092, 8.246], [1.422, 2.11, 6.41], [8.844, 5.83, 5.644], [1.598, 0.598, 6.991], [1.498, 6.0, 10.467], [4.529, 0.758, 11.705], [8.886, 4.423, 15.168], [9.036, 8.365, 6.302], [6.263, 4.666, 11.727], [6.899, 2.22, 7.083], [0.197, 2.947, 11.629], [2.257, 0.732, 8.469], [5.265, 5.75, 11.082], [8.492, 8.894, 10.144], [7.51, 6.721, 7.738], [4.508, 1.939, 7.872], [8.569, 0.456, 6.349], [7.259, 8.246, 13.035], [8.707, 9.065, 13.147], [5.689, 4.797, 7.264], [1.023, 0.992, 16.592], [2.621, 10.382, 5.955], [6.006, 6.187, 8.036], [9.541, 4.578, 6.359], [8.461, 1.982, 6.864], [3.456, 9.144, 17.104], [5.744, 6.059, 9.592], [8.959, 9.671, 11.628], [9.264, 9.726, 7.139], [5.892, 3.427, 12.727], [2.293, 5.108, 11.571], [1.624, 3.633, 6.964], [3.049, 0.959, 12.312], [1.512, 0.464, 12.151], [5.227, 0.574, 5.703], [1.776, 8.418, 14.626], [0.638, 4.596, 6.1], [1.669, 3.63, 11.711], [5.017, 7.252, 7.316], [1.544, 9.474, 11.569], [6.108, 8.536, 11.874], [9.304, 4.631, 7.993], [4.519, 5.859, 5.166], [5.155, 7.275, 5.689], [0.322, 10.137, 7.183], [5.031, 4.024, 13.998], [9.482, 7.627, 10.237], [6.736, 7.377, 5.305], [5.907, 2.047, 16.324], [4.384, 8.617, 5.268], [4.37, 9.854, 7.814], [9.834, 3.203, 12.942], [9.793, 3.57, 10.446], [6.47, 2.276, 17.827], [8.979, 3.137, 5.842], [3.832, 5.019, 11.127], [10.008, 3.449, 8.878], [5.272, 2.15, 11.946], [3.702, 5.052, 20.29], [3.746, 2.629, 23.12], [6.845, 3.539, 15.3], [8.989, 1.218, 22.635], [3.748, 1.257, 24.595], [1.998, 3.747, 22.818], [9.139, 9.917, 18.958], [0.247, 2.632, 23.116], [6.997, 2.532, 21.004], [5.288, 3.935, 20.438], [5.343, 8.896, 15.014], [5.494, 1.218, 22.634], [3.744, 6.517, 24.566], [1.906, 7.547, 18.951], [0.239, 7.642, 20.955], [9.328, 7.258, 18.732], [2.001, 9.004, 22.806], [5.19, 5.931, 17.554], [0.261, -0.078, 20.77], [7.246, 4.077, 24.639], [7.537, 7.536, 20.671], [3.743, 4.075, 24.64], [0.249, 7.887, 23.086], [5.494, 5.225, 24.204], [8.995, 3.744, 22.824], [3.761, 0.043, 20.687], [3.752, 9.313, 24.624], [8.999, -0.038, 24.212], [2.298, 6.347, 20.521], [5.494, 3.745, 22.828], [0.248, 4.077, 24.633], [7.249, 7.884, 23.091], [5.642, 0.862, 20.5], [0.245, 6.517, 24.558], [5.492, 6.472, 22.612], [3.931, 2.489, 21.04], [0.393, 8.858, 19.283], [5.503, 9.002, 22.809], [1.998, 6.477, 22.608], [0.904, 6.254, 15.884], [5.295, 2.44, 18.953], [7.243, 1.259, 24.596], [0.25, 9.315, 24.624], [0.248, 1.258, 24.586], [9.024, 0.975, 20.494], [3.75, 7.884, 23.088], [7.243, 6.517, 24.567], [7.199, 8.338, 15.669], [3.525, 7.87, 21.016], [3.234, 2.537, 15.376], [0.2, 8.832, 16.876], [8.99, 6.473, 22.609], [7.253, 9.314, 24.63], [6.87, 7.36, 17.478], [6.165, 4.959, 18.928], [8.856, 4.643, 19.48], [1.998, 5.225, 24.197], [3.682, 4.706, 16.89], [7.244, 2.631, 23.121], [0.106, 2.485, 21.007], [7.338, 8.844, 19.098], [8.996, 5.225, 24.199], [0.918, 0.702, 13.666], [0.643, 5.07, 20.318], [5.501, -0.037, 24.213], [2.002, 1.221, 22.633], [9.173, 6.332, 20.521], [8.998, 9.002, 22.807], [2.002, -0.037, 24.21], [9.723, 2.022, 18.772], [2.042, 1.106, 20.504], [3.636, 8.944, 19.299], [4.5, 7.306, 18.616], [1.938, 10.182, 19.007], [7.65, 3.353, 17.331], [2.922, 4.77, 15.079], [3.719, 6.91, 15.527], [6.515, 5.407, 15.984], [0.208, 7.776, 15.442], [0.556, 1.41, 11.251], [7.568, 9.66, 16.994], [1.856, 2.717, 19.136], [3.113, 0.011, 14.89], [7.373, 10.286, 20.793], [0.9, 3.18, 14.909], [2.056, 5.9, 12.97], [0.134, 4.301, 17.623], [3.582, 8.735, 15.445], [0.273, 3.563, 19.235], [9.072, 0.716, 16.986], [7.352, 1.136, 18.55], [5.183, 7.203, 11.844], [9.058, 1.936, 15.247], [7.215, 2.91, 13.457], [1.901, 1.404, 15.146], [5.541, 9.727, 19.119], [9.97, 8.021, 13.453], [8.529, 5.441, 17.388], [5.283, 9.894, 12.225], [0.674, 7.564, 11.553], [8.511, 9.745, 14.586]]}, "run_times": ["melt and quench of 2 cells with the learned potential PET-MAD, 64 runs (172 atoms): 3,196 to 5,453 s each on 4 vCPUs (AMD EPYC).", "r²SCAN relaxation, 128 runs (172 atoms): 432 to 8,788 s each on 16 vCPUs (AMD EPYC, Intel Xeon).", "HSE06 single point, 4 runs (172 atoms): 599 to 1,943 s each on 16 vCPUs (AMD EPYC, Intel Xeon)."]}